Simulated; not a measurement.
{"series": "A molecule breaks one of a surface atom's bonds (the etchant: HCl; the surface: α-quartz SiO₂(0001) with 9.7 geminal silanols per nm²; the site: 1; the bond: to *O (a back bond); the atom's end groups: Cl₂; the atom's bonds to the solid: 2)", "what_changes": "the proton's relay", "about": "These values are gathered from the members' own records, and the series may have further members that aren't given here. A pair of members is compared in the methods that have both. The methods disagree on it if two put it in opposite orders, each by more than any stated margin, and it's otherwise too close to tell if one is within that margin. Signs are counted likewise. A percentage is null where the mean size is within the margin. Agreement between methods doesn't show that they're right.", "quantities": [{"quantity": "the barrier from the lowest earlier minimum on the surface to the saddle, in eV", "methods_and_checks": ["Plane-wave PAW DFT on slabs in VASP 6.6.1, with no zero-point terms. A learned potential proposed the structures, r²SCAN+rVV10 converged them, and any other method is a single point on those. Where 17 saddles from the same search were set against experiments, mostly for small molecules on silicon and metals, r²SCAN+rVV10's energy from the gas was off by 0.38 eV on average (70% of their mean size), and too low in 16. Against seven measured activation energies of eliminations from silanes, halodisilanes and germanes in the gas, r²SCAN+rVV10 with zero-point terms was off by 0.18 eV on average (8%), and missed our mark on the changes between like reactions (0.28 eV off, or about 100% of their mean size). On those molecules ωB97M-V (7%) and CCSD(T) (5%) met our marks. The highest step of one atom's removal didn't predict the measured activation energies of eight whole etches of Si and SiO₂, and missed our mark. Three of those, all by halogens or their atoms, had a stage for which no path to a stable product was found, and the other five were off by 0.8 eV on average (about 80%). These checks, and any counts of repeated searches, are from calculations in our DFT code, another code. The quickest 26 of 28 steps that were searched afresh in both codes had the same sort of outcome, though in one a search found only a part of the path. Their r²SCAN+rVV10 barriers and other energies differed by a mean 0.018 eV (under 2%), and by at most 0.05 eV but for two reaction energies (0.13 and 0.28 eV), whose searches probably found different products. The other 2 weren't compared. RPBE has no dispersion term, so can put a state that dispersion binds, as it does a large adsorbed molecule, far too high. The methods' agreement is therefore also counted without it. A value “on a cluster” is a hybrid's on the slab, corrected to the named method on a cluster that is cut from it, and so isn't independent of that hybrid's."], "members": [{"member": "H₂O", "note": "Its own record lists a doubt. In its adsorbed complex a proton is shared or has passed to a base.", "r²SCAN+rVV10": 2.08, "CCSD(T) on a cluster": 2.24, "HSE06-D3(BJ)": 2.17, "rev-vdW-DF2": 2.11, "RPBE": 2.77, "ωB97M-V on a cluster": 2.14}, {"member": "none", "r²SCAN+rVV10": 1.78, "HSE06-D3(BJ)": 1.81, "rev-vdW-DF2": 1.7, "RPBE": 2.02}], "agreement": {"margin": 0.03, "all methods but CCSD(T) on a cluster and RPBE and ωB97M-V on a cluster": {"on_each_member's_sign": {"agree": 2, "disagree": 0}, "on_each_pair's_order": {"agree": 1, "disagree": 0}}, "all methods": {"on_each_member's_sign": {"agree": 2, "disagree": 0}, "on_each_pair's_order": {"agree": 1, "disagree": 0}}, "HSE06-D3(BJ) against r²SCAN+rVV10": {"on_each_member's_sign": {"agree": 2, "disagree": 0}, "on_each_pair's_order": {"agree": 1, "disagree": 0}, "mean_difference": 0.06, "mean_absolute_difference_as_percent_of_the_mean_size": 3.1, "mean_absolute_difference_in_changes_between_members_as_percent_of_their_mean_size": 20.0}, "rev-vdW-DF2 against r²SCAN+rVV10": {"on_each_member's_sign": {"agree": 2, "disagree": 0}, "on_each_pair's_order": {"agree": 1, "disagree": 0}, "mean_difference": -0.025, "mean_absolute_difference_as_percent_of_the_mean_size": 2.8, "mean_absolute_difference_in_changes_between_members_as_percent_of_their_mean_size": 36.7}, "RPBE against r²SCAN+rVV10": {"on_each_member's_sign": {"agree": 2, "disagree": 0}, "on_each_pair's_order": {"agree": 1, "disagree": 0}, "mean_difference": 0.465, "mean_absolute_difference_as_percent_of_the_mean_size": 24.1, "mean_absolute_difference_in_changes_between_members_as_percent_of_their_mean_size": 150.0}}}, {"quantity": "the largest rise on the whole way from the reactants to the products, any desorption included, in eV", "methods_and_checks": ["Plane-wave PAW DFT on slabs in VASP 6.6.1, with no zero-point terms. A learned potential proposed the structures, r²SCAN+rVV10 converged them, and any other method is a single point on those. Where 17 saddles from the same search were set against experiments, mostly for small molecules on silicon and metals, r²SCAN+rVV10's energy from the gas was off by 0.38 eV on average (70% of their mean size), and too low in 16. Against seven measured activation energies of eliminations from silanes, halodisilanes and germanes in the gas, r²SCAN+rVV10 with zero-point terms was off by 0.18 eV on average (8%), and missed our mark on the changes between like reactions (0.28 eV off, or about 100% of their mean size). On those molecules ωB97M-V (7%) and CCSD(T) (5%) met our marks. The highest step of one atom's removal didn't predict the measured activation energies of eight whole etches of Si and SiO₂, and missed our mark. Three of those, all by halogens or their atoms, had a stage for which no path to a stable product was found, and the other five were off by 0.8 eV on average (about 80%). These checks, and any counts of repeated searches, are from calculations in our DFT code, another code. The quickest 26 of 28 steps that were searched afresh in both codes had the same sort of outcome, though in one a search found only a part of the path. Their r²SCAN+rVV10 barriers and other energies differed by a mean 0.018 eV (under 2%), and by at most 0.05 eV but for two reaction energies (0.13 and 0.28 eV), whose searches probably found different products. The other 2 weren't compared. RPBE has no dispersion term, so can put a state that dispersion binds, as it does a large adsorbed molecule, far too high. The methods' agreement is therefore also counted without it. A value “on a cluster” is a hybrid's on the slab, corrected to the named method on a cluster that is cut from it, and so isn't independent of that hybrid's."], "members": [{"member": "H₂O", "note": "Its own record lists a doubt. In its adsorbed complex a proton is shared or has passed to a base.", "r²SCAN+rVV10": 2.08, "CCSD(T) on a cluster": 2.24, "HSE06-D3(BJ)": 2.17, "rev-vdW-DF2": 2.11, "RPBE": 2.77, "ωB97M-V on a cluster": 2.14}, {"member": "none", "r²SCAN+rVV10": 1.78, "HSE06-D3(BJ)": 1.81, "rev-vdW-DF2": 1.7, "RPBE": 2.02}], "agreement": {"margin": 0.03, "all methods but CCSD(T) on a cluster and RPBE and ωB97M-V on a cluster": {"on_each_member's_sign": {"agree": 2, "disagree": 0}, "on_each_pair's_order": {"agree": 1, "disagree": 0}}, "all methods": {"on_each_member's_sign": {"agree": 2, "disagree": 0}, "on_each_pair's_order": {"agree": 1, "disagree": 0}}, "HSE06-D3(BJ) against r²SCAN+rVV10": {"on_each_member's_sign": {"agree": 2, "disagree": 0}, "on_each_pair's_order": {"agree": 1, "disagree": 0}, "mean_difference": 0.06, "mean_absolute_difference_as_percent_of_the_mean_size": 3.1, "mean_absolute_difference_in_changes_between_members_as_percent_of_their_mean_size": 20.0}, "rev-vdW-DF2 against r²SCAN+rVV10": {"on_each_member's_sign": {"agree": 2, "disagree": 0}, "on_each_pair's_order": {"agree": 1, "disagree": 0}, "mean_difference": -0.025, "mean_absolute_difference_as_percent_of_the_mean_size": 2.8, "mean_absolute_difference_in_changes_between_members_as_percent_of_their_mean_size": 36.7}, "RPBE against r²SCAN+rVV10": {"on_each_member's_sign": {"agree": 2, "disagree": 0}, "on_each_pair's_order": {"agree": 1, "disagree": 0}, "mean_difference": 0.465, "mean_absolute_difference_as_percent_of_the_mean_size": 24.1, "mean_absolute_difference_in_changes_between_members_as_percent_of_their_mean_size": 150.0}}}, {"quantity": "the saddle's energy from the gas, in eV", "methods_and_checks": ["Plane-wave PAW DFT on slabs in VASP 6.6.1, with no zero-point terms. A learned potential proposed the structures, r²SCAN+rVV10 converged them, and any other method is a single point on those. Where 17 saddles from the same search were set against experiments, mostly for small molecules on silicon and metals, r²SCAN+rVV10's energy from the gas was off by 0.38 eV on average (70% of their mean size), and too low in 16. Against seven measured activation energies of eliminations from silanes, halodisilanes and germanes in the gas, r²SCAN+rVV10 with zero-point terms was off by 0.18 eV on average (8%), and missed our mark on the changes between like reactions (0.28 eV off, or about 100% of their mean size). On those molecules ωB97M-V (7%) and CCSD(T) (5%) met our marks. The highest step of one atom's removal didn't predict the measured activation energies of eight whole etches of Si and SiO₂, and missed our mark. Three of those, all by halogens or their atoms, had a stage for which no path to a stable product was found, and the other five were off by 0.8 eV on average (about 80%). These checks, and any counts of repeated searches, are from calculations in our DFT code, another code. The quickest 26 of 28 steps that were searched afresh in both codes had the same sort of outcome, though in one a search found only a part of the path. Their r²SCAN+rVV10 barriers and other energies differed by a mean 0.018 eV (under 2%), and by at most 0.05 eV but for two reaction energies (0.13 and 0.28 eV), whose searches probably found different products. The other 2 weren't compared. RPBE has no dispersion term, so can put a state that dispersion binds, as it does a large adsorbed molecule, far too high. The methods' agreement is therefore also counted without it. A value “on a cluster” is a hybrid's on the slab, corrected to the named method on a cluster that is cut from it, and so isn't independent of that hybrid's."], "members": [{"member": "H₂O", "note": "Its own record lists a doubt. In its adsorbed complex a proton is shared or has passed to a base.", "r²SCAN+rVV10": 1.04, "CCSD(T) on a cluster": 1.48, "HSE06-D3(BJ)": 1.23, "rev-vdW-DF2": 1.16, "RPBE": 2.42, "ωB97M-V on a cluster": 1.3}, {"member": "none", "r²SCAN+rVV10": 1.37, "CCSD(T) on a cluster": 1.64, "HSE06-D3(BJ)": 1.45, "rev-vdW-DF2": 1.35, "RPBE": 2.03, "ωB97M-V on a cluster": 1.5}], "agreement": {"margin": 0.03, "all methods but CCSD(T) on a cluster and RPBE and ωB97M-V on a cluster": {"on_each_member's_sign": {"agree": 2, "disagree": 0}, "on_each_pair's_order": {"agree": 1, "disagree": 0}}, "all methods": {"on_each_member's_sign": {"agree": 2, "disagree": 0}, "on_each_pair's_order": {"agree": 0, "disagree": 1}}, "HSE06-D3(BJ) against r²SCAN+rVV10": {"on_each_member's_sign": {"agree": 2, "disagree": 0}, "on_each_pair's_order": {"agree": 1, "disagree": 0}, "mean_difference": 0.135, "mean_absolute_difference_as_percent_of_the_mean_size": 11.2, "mean_absolute_difference_in_changes_between_members_as_percent_of_their_mean_size": 33.3}, "rev-vdW-DF2 against r²SCAN+rVV10": {"on_each_member's_sign": {"agree": 2, "disagree": 0}, "on_each_pair's_order": {"agree": 1, "disagree": 0}, "mean_difference": 0.05, "mean_absolute_difference_as_percent_of_the_mean_size": 5.8, "mean_absolute_difference_in_changes_between_members_as_percent_of_their_mean_size": 42.4}, "CCSD(T) on a cluster against r²SCAN+rVV10": {"on_each_member's_sign": {"agree": 2, "disagree": 0}, "on_each_pair's_order": {"agree": 1, "disagree": 0}, "mean_difference": 0.355, "mean_absolute_difference_as_percent_of_the_mean_size": 29.5, "mean_absolute_difference_in_changes_between_members_as_percent_of_their_mean_size": 51.5}, "RPBE against r²SCAN+rVV10": {"on_each_member's_sign": {"agree": 2, "disagree": 0}, "on_each_pair's_order": {"agree": 0, "disagree": 1}, "mean_difference": 1.02, "mean_absolute_difference_as_percent_of_the_mean_size": 84.6, "mean_absolute_difference_in_changes_between_members_as_percent_of_their_mean_size": 218.2}, "ωB97M-V on a cluster against r²SCAN+rVV10": {"on_each_member's_sign": {"agree": 2, "disagree": 0}, "on_each_pair's_order": {"agree": 1, "disagree": 0}, "mean_difference": 0.195, "mean_absolute_difference_as_percent_of_the_mean_size": 16.2, "mean_absolute_difference_in_changes_between_members_as_percent_of_their_mean_size": 39.4}}}, {"quantity": "the adsorption energy, in eV", "methods_and_checks": ["Plane-wave PAW DFT on slabs in VASP 6.6.1, with no zero-point terms. A learned potential proposed the structures, r²SCAN+rVV10 converged them, and any other method is a single point on those. Where 17 saddles from the same search were set against experiments, mostly for small molecules on silicon and metals, r²SCAN+rVV10's energy from the gas was off by 0.38 eV on average (70% of their mean size), and too low in 16. Against seven measured activation energies of eliminations from silanes, halodisilanes and germanes in the gas, r²SCAN+rVV10 with zero-point terms was off by 0.18 eV on average (8%), and missed our mark on the changes between like reactions (0.28 eV off, or about 100% of their mean size). On those molecules ωB97M-V (7%) and CCSD(T) (5%) met our marks. The highest step of one atom's removal didn't predict the measured activation energies of eight whole etches of Si and SiO₂, and missed our mark. Three of those, all by halogens or their atoms, had a stage for which no path to a stable product was found, and the other five were off by 0.8 eV on average (about 80%). These checks, and any counts of repeated searches, are from calculations in our DFT code, another code. The quickest 26 of 28 steps that were searched afresh in both codes had the same sort of outcome, though in one a search found only a part of the path. Their r²SCAN+rVV10 barriers and other energies differed by a mean 0.018 eV (under 2%), and by at most 0.05 eV but for two reaction energies (0.13 and 0.28 eV), whose searches probably found different products. The other 2 weren't compared. RPBE has no dispersion term, so can put a state that dispersion binds, as it does a large adsorbed molecule, far too high. The methods' agreement is therefore also counted without it. A value “on a cluster” is a hybrid's on the slab, corrected to the named method on a cluster that is cut from it, and so isn't independent of that hybrid's."], "members": [{"member": "H₂O", "note": "Its own record lists a doubt. In its adsorbed complex a proton is shared or has passed to a base.", "r²SCAN+rVV10": -1.05, "CCSD(T) on a cluster": -0.75, "HSE06-D3(BJ)": -0.95, "rev-vdW-DF2": -0.95, "RPBE": -0.35, "ωB97M-V on a cluster": -0.83}, {"member": "none", "r²SCAN+rVV10": -0.41, "HSE06-D3(BJ)": -0.36, "rev-vdW-DF2": -0.34, "RPBE": 0.01}], "agreement": {"margin": 0.03, "all methods but CCSD(T) on a cluster and RPBE and ωB97M-V on a cluster": {"on_each_member's_sign": {"agree": 2, "disagree": 0}, "on_each_pair's_order": {"agree": 1, "disagree": 0}}, "all methods": {"on_each_member's_sign": {"agree": 1, "disagree": 0, "too_close_to_tell": 1}, "on_each_pair's_order": {"agree": 1, "disagree": 0}}, "HSE06-D3(BJ) against r²SCAN+rVV10": {"on_each_member's_sign": {"agree": 2, "disagree": 0}, "on_each_pair's_order": {"agree": 1, "disagree": 0}, "mean_difference": 0.075, "mean_absolute_difference_as_percent_of_the_mean_size": 10.3, "mean_absolute_difference_in_changes_between_members_as_percent_of_their_mean_size": 7.8}, "rev-vdW-DF2 against r²SCAN+rVV10": {"on_each_member's_sign": {"agree": 2, "disagree": 0}, "on_each_pair's_order": {"agree": 1, "disagree": 0}, "mean_difference": 0.085, "mean_absolute_difference_as_percent_of_the_mean_size": 11.6, "mean_absolute_difference_in_changes_between_members_as_percent_of_their_mean_size": 4.7}, "RPBE against r²SCAN+rVV10": {"on_each_member's_sign": {"agree": 1, "disagree": 0, "too_close_to_tell": 1}, "on_each_pair's_order": {"agree": 1, "disagree": 0}, "mean_difference": 0.56, "mean_absolute_difference_as_percent_of_the_mean_size": 76.7, "mean_absolute_difference_in_changes_between_members_as_percent_of_their_mean_size": 43.8}}}, {"quantity": "the reaction energy, in eV", "methods_and_checks": ["Plane-wave PAW DFT on slabs in VASP 6.6.1, with no zero-point terms. A learned potential proposed the structures, r²SCAN+rVV10 converged them, and any other method is a single point on those. Where 17 saddles from the same search were set against experiments, mostly for small molecules on silicon and metals, r²SCAN+rVV10's energy from the gas was off by 0.38 eV on average (70% of their mean size), and too low in 16. Against seven measured activation energies of eliminations from silanes, halodisilanes and germanes in the gas, r²SCAN+rVV10 with zero-point terms was off by 0.18 eV on average (8%), and missed our mark on the changes between like reactions (0.28 eV off, or about 100% of their mean size). On those molecules ωB97M-V (7%) and CCSD(T) (5%) met our marks. The highest step of one atom's removal didn't predict the measured activation energies of eight whole etches of Si and SiO₂, and missed our mark. Three of those, all by halogens or their atoms, had a stage for which no path to a stable product was found, and the other five were off by 0.8 eV on average (about 80%). These checks, and any counts of repeated searches, are from calculations in our DFT code, another code. The quickest 26 of 28 steps that were searched afresh in both codes had the same sort of outcome, though in one a search found only a part of the path. Their r²SCAN+rVV10 barriers and other energies differed by a mean 0.018 eV (under 2%), and by at most 0.05 eV but for two reaction energies (0.13 and 0.28 eV), whose searches probably found different products. The other 2 weren't compared. RPBE has no dispersion term, so can put a state that dispersion binds, as it does a large adsorbed molecule, far too high. The methods' agreement is therefore also counted without it. A value “on a cluster” is a hybrid's on the slab, corrected to the named method on a cluster that is cut from it, and so isn't independent of that hybrid's. A relay comes back unchanged, so it can't change this energy. Any differences here only show which forms of the surface and the product each case's search found."], "members": [{"member": "H₂O", "note": "Its own record lists a doubt. In its adsorbed complex a proton is shared or has passed to a base.", "r²SCAN+rVV10": 0.15, "CCSD(T) on a cluster": 0.36, "HSE06-D3(BJ)": 0.23, "rev-vdW-DF2": 0.21, "RPBE": 0.59, "ωB97M-V on a cluster": 0.27}, {"member": "none", "note": "It's to the lowest product found, which is at another bond or site than the path. The path's own is +0.86 eV in r²SCAN+rVV10.", "r²SCAN+rVV10": 0.15, "HSE06-D3(BJ)": 0.22, "rev-vdW-DF2": 0.21, "RPBE": 0.59}], "agreement": {"margin": 0.03, "all methods but CCSD(T) on a cluster and RPBE and ωB97M-V on a cluster": {"on_each_member's_sign": {"agree": 2, "disagree": 0}, "on_each_pair's_order": {"agree": 0, "disagree": 0, "too_close_to_tell": 1}}, "all methods": {"on_each_member's_sign": {"agree": 2, "disagree": 0}, "on_each_pair's_order": {"agree": 0, "disagree": 0, "too_close_to_tell": 1}}, "HSE06-D3(BJ) against r²SCAN+rVV10": {"on_each_member's_sign": {"agree": 2, "disagree": 0}, "on_each_pair's_order": {"agree": 0, "disagree": 0, "too_close_to_tell": 1}, "mean_difference": 0.075, "mean_absolute_difference_as_percent_of_the_mean_size": 50.0, "mean_absolute_difference_in_changes_between_members_as_percent_of_their_mean_size": null}, "rev-vdW-DF2 against r²SCAN+rVV10": {"on_each_member's_sign": {"agree": 2, "disagree": 0}, "on_each_pair's_order": {"agree": 0, "disagree": 0, "too_close_to_tell": 1}, "mean_difference": 0.06, "mean_absolute_difference_as_percent_of_the_mean_size": 40.0, "mean_absolute_difference_in_changes_between_members_as_percent_of_their_mean_size": null}, "RPBE against r²SCAN+rVV10": {"on_each_member's_sign": {"agree": 2, "disagree": 0}, "on_each_pair's_order": {"agree": 0, "disagree": 0, "too_close_to_tell": 1}, "mean_difference": 0.44, "mean_absolute_difference_as_percent_of_the_mean_size": 293.3, "mean_absolute_difference_in_changes_between_members_as_percent_of_their_mean_size": null}}}]}